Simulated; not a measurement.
{"formula": "ScPd2In4", "space_group": "P4/mmm", "property": "orbital make-up of the electronic states", "method": {"name": "r²SCAN, with Löwdin's projections of the states", "program": "our DFT code", "known_error": "In our tests on 61 crystals, our DFT code and VASP agreed within 0.05 eV on a centre and 1 point on a share nine times in ten, but another choice of orbitals often changes a share by 10 to 60% of itself, and typically moves a centre by 0.1 eV, or by 0.3 for an early metal's d and 0.7 for a metal's p."}, "notes": ["Our DFT code projects the states on free atoms' orbitals, made orthogonal by Löwdin's method, and our own script averages over energy, so counts and shares are approximate.", "A shell's centre is the mean energy of the middle 80% of its filled states, over all its element's atoms, and its marks are the means around their 10% and 90% points. Its count includes its share of the bonds, so a formally empty shell has one too.", "Energies are from the Fermi level, and states are counted down to −12 eV, or −17 for Sc 3d, In 5s and In 5p. A shell may have gaps between its marks, so its centre is a mean and needn't be a level. Weight in a distant band can pull a mark far out, and the centre too.", "Densities of states are of both spins, and are converged to about 5%, except beside narrow peaks and in dips. Those at the Fermi level are averaged over about 0.1 eV, so beside a steep edge they take in its tail.", "The rest of the states lies in shells that aren't named, such as most elements' outer s, or in no orbital, as between the atoms. Most metals' empty p shells aren't projected on, so their neighbours' counts and shares take in part of that weight.", "The d shell of Sc is wide enough to take in part of the neighbours' states, so its weight in the filled states and at the Fermi level can be too high.", "These states are calculated without spin–orbit coupling, which would split In 5p."], "values": {"filled_shells": {"Sc 3d": {"electrons_per_atom": 2.0, "centre_eV": -1.82, "lower_mark_eV": -5.4, "upper_mark_eV": -0.2}, "Pd 4d": {"electrons_per_atom": 9.3, "centre_eV": -3.34, "lower_mark_eV": -4.7, "upper_mark_eV": -2.0}, "In 5s": {"electrons_per_atom": 1.1, "centre_eV": -5.92, "lower_mark_eV": -8.4, "upper_mark_eV": -1.6}, "In 5p": {"electrons_per_atom": 2.1, "centre_eV": -3.2, "lower_mark_eV": -7.1, "upper_mark_eV": -0.6}}, "states_at_the_fermi_level_per_eV_per_atom": 0.37, "mean_states_per_eV_per_atom_in_ranges_from_the_fermi_level": {"−1.5 to 0 eV": 0.47, "−0.3 to 0 eV": 0.4, "0 to 0.3 eV": 0.4, "0 to 1.5 eV": 0.37}, "shares_at_the_fermi_level_percent": {"Sc 3d": 36, "In 5p": 36, "Pd 4d": 15, "In 5s": 8, "the rest": 4}, "states_at_the_fermi_level_per_eV_per_atom_of_its_element": {"Sc 3d": 0.93, "Pd 4d": 0.2, "In 5s": 0.055, "In 5p": 0.23}}, "structure": {"cell": {"a": 4.548, "c": 6.911}, "sites": [["Sc", "1a", 0, 0, 0], ["Pd", "1b", 0, 0, 0.5], ["Pd", "1c", 0.5, 0.5, 0], ["In", "4i", 0, 0.5, 0.2746]], "relaxed_in": "r²SCAN", "starting_structure": "a calculated one from the Alexandria database"}, "ground_state": {"method": "r²SCAN", "program": "our DFT code", "energy_above_hull_meV_per_atom": 19, "magnetic_order": "none"}, "notes_on_the_results": {"notes": ["Within 1.5 eV of the Fermi level the density of states, per eV and atom and averaged over about 0.1 eV, is highest (0.56) at the lower end of that range. Within 1.5 eV of the Fermi level it is lowest (0.25) at +0.90 eV."]}, "run_times": {"this_property": ["Our DFT code, r²SCAN single point with density of states (7 atoms, 320 k-points, 2,250-point k-mesh for the density of states): 34 s on 4 vCPUs (AMD EPYC)."]}}